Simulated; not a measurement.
{"formula": "MgCuAl", "space_group": "Imma", "property": "orbital make-up of the electronic states", "method": {"name": "r²SCAN, with Löwdin's projections of the states", "program": "our DFT code", "known_error": "In our tests on 61 crystals, our DFT code and VASP agreed within 0.05 eV on a centre and 1 point on a share nine times in ten, but another choice of orbitals often changes a share by 10 to 60% of itself, and typically moves a centre by 0.1 eV, or by 0.3 for an early metal's d and 0.7 for a metal's p."}, "notes": ["Our DFT code projects the states on free atoms' orbitals, made orthogonal by Löwdin's method, and our own script averages over energy, so counts and shares are approximate.", "A shell's centre is the mean energy of the middle 80% of its filled states, over all its element's atoms, and its marks are the means around their 10% and 90% points. Its count includes its share of the bonds, so a formally empty shell has one too.", "Energies are from the Fermi level, and states are counted down to −12 eV, or −17 for Al 3p. A shell may have gaps between its marks, so its centre is a mean and needn't be a level. Weight in a distant band can pull a mark far out, and the centre too.", "Densities of states are of both spins, and are converged to about 5%, except beside narrow peaks and in dips. Those at the Fermi level are averaged over about 0.1 eV, so beside a steep edge they take in its tail."], "caution": "Some of these results are doubtful; see the notes after them.", "structure": {"cell": {"a": 5.126, "b": 5.21, "c": 6.992}, "sites": [["Mg", "4e", 0, 0.25, 0.6184], ["Cu", "4c", 0.25, 0.25, 0.25], ["Al", "4a", 0, 0, 0]], "relaxed_in": "r²SCAN", "starting_structure": "a calculated one from the Open Quantum Materials Database"}, "values": {"filled_shells": {"Cu 3d": {"electrons_per_atom": 9.8, "centre_eV": -3.87, "lower_mark_eV": -4.8, "upper_mark_eV": -2.9}, "Al 3p": {"electrons_per_atom": 3.1, "centre_eV": -3.7, "lower_mark_eV": -7.2, "upper_mark_eV": -0.9}}, "states_at_the_fermi_level_per_eV_per_atom": 0.2, "mean_states_per_eV_per_atom_in_ranges_from_the_fermi_level": {"−1.5 to 0 eV": 0.26, "−0.3 to 0 eV": 0.21, "0 to 0.3 eV": 0.24, "0 to 1.5 eV": 0.32}, "shares_at_the_fermi_level_percent": {"Al 3p": 43, "Cu 3d": 8, "the rest": 48}, "states_at_the_fermi_level_per_eV_per_atom_of_its_element": {"Cu 3d": 0.05, "Al 3p": 0.25}}, "ground_state": {"method": "r²SCAN", "program": "our DFT code", "energy_above_hull_meV_per_atom": 9, "magnetic_order": "none"}, "notes_on_the_results": {"notes": ["Within 1.5 eV of the Fermi level the density of states, per eV and atom and averaged over about 0.1 eV, is highest (0.40) at the lower end of that range. Within 1.5 eV of the Fermi level it is lowest (0.20) at the Fermi level.", "The rest of the states lies in shells that aren't named, such as most elements' outer s, or in no orbital, as between the atoms. At the Fermi level it is so large that the named shells are a poor description. Most metals' empty p shells aren't projected on, so their neighbours' counts and shares take in part of that weight.", "The remaining notes are on the crystal's structure and ground state.", "The crystal lies 9 meV per atom above another structure of this formula, one from our own calculations in space group Cmcm."]}, "run_times": {"this_property": ["Our DFT code, r²SCAN single point with density of states (6 atoms, 10×10×10 k-mesh, 18×18×18 k-mesh for the density of states): 13 s on 16 vCPUs (AMD EPYC)."]}}